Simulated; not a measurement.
{"formula": "Ag3Sc3TiS8", "space_group": "R-3m", "property": "Seebeck coefficient against doping and temperature", "of": {"carriers": "holes"}, "method": {"name": "Boltzmann equation at a constant relaxation time, on r²SCAN's bands with spin–orbit coupling", "program": "The DFT code and BoltzTraP2 26.3.1", "known_error": "In our tests on 18 doped crystals with gaps under 1 eV in r²SCAN, it missed 76 measured coefficients by 24 μV/K in the median, and nine in ten by under 100."}, "notes": ["BoltzTraP2 interpolated the bands from 243 k-points that symmetry leaves distinct, and misses further points near the edges by about 2 meV.", "Each mass is that of one parabolic band with as many holes and the same conductivity or Seebeck coefficient. Those are of the holes alone, and count the undoped crystal's own among them.", "The values without an axis are for grains of all orientations side by side.", "While one sign of carrier conducts, the coefficient depends on how the relaxation time changes with energy, and not on its length. The second set of values has scattering in proportion to the density of states, which in doped crystals missed measurements by more, nearly always falling short, and sometimes had the wrong sign.", "The highest power factor is sought among the dopings of 10¹⁷ to 10²¹ per cm³ that give the coefficient the carriers' own sign, and leave the Fermi level within 0.5 eV of the gap.", "Doping only moves the Fermi level in the static crystal's bands, which is crude at 10²¹ per cm³. Phonon drag and polarons are left out, and whether the crystal can be so doped or so heated isn't calculated.", "The remaining notes are on the crystal's structure and ground state.", "r²SCAN puts Cu's and Ag's filled d levels too high, so such a compound's gap is typically 0.6 to 1.1 eV too narrow, and can close."], "caution": "Some of these results are doubtful; see the notes after them.", "structure": {"cell": {"a": 7.387, "c": 19.266}, "sites": [["Ag", "9d", 0.5, 0, 0.5], ["Sc", "9e", 0.5, 0, 0], ["Ti", "3a", 0, 0, 0], ["S", "6c", 0, 0, 0.258], ["S", "18h", 0.1595, 0.8405, 0.0722]], "relaxed_in": "r²SCAN", "starting_structure": "a calculated one from the Alexandria database"}, "values": {"net_doping_per_cm3": [1e+18, 1e+19, 1e+20, 1e+21], "seebeck_coefficient_microvolt_per_K": {"300 K": [630, 434, 246, 70], "600 K": [703, 508, 311, 120], "900 K": [432, 517, 347, 152]}, "seebeck_coefficient_with_scattering_by_density_of_states_microvolt_per_K": {"300 K": [460, 270, 135, 64], "600 K": [630, 434, 250, 94], "900 K": [527, 482, 299, 115]}, "seebeck_coefficient_by_axis_microvolt_per_K": {"a": {"300 K": [622, 426, 242, 71], "600 K": [701, 507, 310, 120], "900 K": [372, 509, 347, 153]}, "c": {"300 K": [647, 450, 255, 68], "600 K": [707, 511, 312, 118], "900 K": [562, 532, 347, 152]}}, "conductivity_over_relaxation_time_1e18_per_ohm_m_s": {"300 K": [0.042, 0.42, 4.1, 37], "600 K": [0.038, 0.38, 3.8, 35], "900 K": [0.13, 0.37, 3.4, 31]}, "conductivity_over_relaxation_time_by_axis_1e18_per_ohm_m_s": {"a": {"300 K": [0.043, 0.42, 4.0, 36], "600 K": [0.037, 0.37, 3.7, 34], "900 K": [0.14, 0.36, 3.3, 30]}, "c": {"300 K": [0.042, 0.42, 4.3, 40], "600 K": [0.041, 0.4, 4.0, 37], "900 K": [0.13, 0.39, 3.6, 33]}}, "undoped_seebeck_coefficient_microvolt_per_K": {"600 K": 490, "900 K": 376}, "undoped_seebeck_coefficient_with_scattering_by_density_of_states_microvolt_per_K": {"600 K": 732, "900 K": 517}, "undoped_seebeck_coefficient_by_axis_microvolt_per_K": {"a": {"600 K": 383, "900 K": 301}, "c": {"600 K": 735, "900 K": 546}}, "undoped_conductivity_over_relaxation_time_1e18_per_ohm_m_s": {"600 K": 0.0036, "900 K": 0.12}, "undoped_conductivity_over_relaxation_time_by_axis_1e18_per_ohm_m_s": {"a": {"600 K": 0.0038, "900 K": 0.12}, "c": {"600 K": 0.0033, "900 K": 0.11}}, "undoped_carriers_of_each_sign_per_cm3": {"600 K": 7.3e+16, "900 K": 2.7e+18}, "fermi_level_below_the_valence_band_top_eV": {"300 K": [-0.1, -0.04, 0.03, 0.14], "600 K": [-0.28, -0.16, -0.03, 0.13], "900 K": [-0.38, -0.29, -0.12, 0.1]}, "conductivity_mass_in_electron_masses": {"300 K": [0.66, 0.67, 0.69, 0.75], "600 K": [0.74, 0.74, 0.74, 0.8], "900 K": [0.82, 0.82, 0.83, 0.9]}, "seebeck_mass_in_electron_masses": {"300 K": [2.9, 2.9, 3.1, 2.4], "600 K": [2.6, 2.6, 2.6, 2.2], "900 K": [2.3, 2.3, 2.3, 2.1]}, "highest_power_factor_over_relaxation_time_1e10_W_per_m_K2_s": {"300 K": 30, "600 K": 56, "900 K": 75}, "doping_at_that_power_factor_per_cm3": {"300 K": 3e+20, "600 K": 5e+20, "900 K": 7e+20}, "seebeck_coefficient_at_that_power_factor_microvolt_per_K": {"300 K": 164, "600 K": 172, "900 K": 178}, "gap_of_these_bands_eV": 0.9}, "ground_state": {"method": "r²SCAN", "program": "dft", "energy_above_hull_meV_per_atom": 42, "magnetic_order": "none"}, "notes_on_the_results": {"notes": ["The undoped crystal's own electrons and holes change the coefficient by 10 μV/K or more up to 10¹⁹ per cm³ at 900 K, and the second set's often at heavier doping and lower temperature too. Those values hang on the gap, and on giving electrons and holes the same relaxation time. r²SCAN usually makes a gap too narrow. HSE06 gives these bands a gap of 1.61 eV.", "The bands have a gap of 0.90 eV, against a gap of 0.92 eV without spin–orbit coupling.", "Within 0.3 eV of their top, the valence bands have maxima at the zone-boundary point k = (0, 0, 1.5) (one valley), at the zone-boundary point k = (0, 0, 1.5) (one valley, 0.03 eV lower), at the zone-boundary point k = (0.5, 0, 0.5) (one valley, 0.05 eV lower) and at the zone-boundary point k = (0.5, 0, 0.5) (3 valleys, 0.26 eV lower). Here k is in the reciprocal axes of the conventional cell. Valleys with a barrier of under 15 meV between them count as one.", "The undoped values hang on the gap, and the coefficient above all on the assumption that electrons and holes have the same relaxation time. At 600 K they hold only for a perfect crystal, since a real one's defects can outnumber so few carriers. At 300 K the gap is too wide for the sums to give them."]}, "run_times": {"this_property": ["r²SCAN+SOC single point with band energies, 3 runs (15 atoms, 4×4×4 k-mesh): from 26 s (bands at 19 k-points) to 59 s (bands at 118 k-points) on 16 vCPUs, summing to 1.9 min.", "BoltzTraP2, band interpolation and Boltzmann transport (15 atoms, 13 bands, 243 irreducible k-points): 5 s on 4 vCPUs (Intel Xeon).", "BoltzTraP2, band interpolation and search for valleys (15 atoms, 13 bands, 243 irreducible k-points): 2 s on 4 vCPUs (Intel Xeon).", "Together these used 31 vCPU-minutes."]}}